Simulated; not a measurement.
{"formula": "Cs3BiF", "space_group": "P2_1/c", "property": "Bader charges", "method": {"name": "r²SCAN+rVV10, with Bader's analysis of the density", "program": "our DFT code", "known_error": "In our tests on over 100 crystals, our DFT code's and VASP's mean charges of an element differed by 0.01 e in the median, and by about 0.3 e at most, in perchlorates, where our DFT code's match a calculation with all the electrons."}, "notes": ["Sites are numbered by element in the order of the structure's list, and are given only where an element's atoms differ by 0.05 e or more.", "A Bader charge is not an oxidation state: in a salt it's usually smaller, and in an alloy it also counts how the atoms share the space.", "Our own script averages the atoms' charges, and gives any maximum of the density on a bond between two like atoms of a non-metal or metalloid to those atoms.", "The values leave out spin–orbit coupling.", "The remaining notes are on the crystal's structure and ground state.", "The ground state's two gaps alone don't show whether spin–orbit coupling has inverted the bands.", "Without spin–orbit coupling, the gap in r²SCAN+rVV10 of a compound of Pb, Bi or Po can be far wider than the real one, as it is in PbTe and Bi₂Te₃.", "With spin–orbit coupling a gap in r²SCAN+rVV10 is usually too narrow, unless the bands are inverted, so it needn't be nearer the real one than the gap without."], "values": {"mean_charges_e": {"Cs": 0.72, "Bi": -1.26, "F": -0.89}, "charges_of_unlike_sites_e": {"Cs1": 0.75, "Cs2": 0.73, "Cs3": 0.67}, "mean_basin_volumes_Å3": {"Cs": 41.8, "Bi": 62.6, "F": 19.0}}, "structure": {"cell": {"a": 10.153, "b": 7.323, "c": 13.08, "beta": 121.33}, "sites": [["Cs", "4e", 0.0928, 0.0679, 0.388], ["Cs", "4e", 0.2268, 0.5589, 0.5551], ["Cs", "4e", 0.3408, 0.1338, 0.7794], ["Bi", "4e", 0.4511, 0.6506, 0.9036], ["F", "4e", 0.051, 0.2363, 0.5696]], "relaxed_in": "r²SCAN+rVV10", "starting_structure": "a calculated one from the Alexandria database"}, "ground_state": {"method": "r²SCAN+rVV10", "program": "our DFT code", "energy_above_hull_meV_per_atom": 61, "magnetic_order": "none"}, "run_times": {"this_property": ["Our DFT code, r²SCAN+rVV10 single point with Bader charges (20 atoms, 54 k-points): 29 s on 16 vCPUs (Intel Xeon)."]}}